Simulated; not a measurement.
{"material": "amorphous SiO₂/largely crystalline HfO₂ with an oxide layer of 75% La and 25% Lu", "family": "dipole layers between amorphous silica and largely crystalline hafnia", "design": {"dopant": "Lu", "codopant": "La", "share": 75}, "added_cations_1e14_per_cm2": {"La": 5.44, "Lu": 1.81}, "method": "Learned potentials made this structure. NEP89 quenched the two films, and PET-MAD relaxed them, and then, with every mass set to 25 u, melted the middle of the stack at 5000 K, held it at 3200 K for 4.5 ps, cooled it to 1400 K in 9 ps and then to 100 K, and relaxed it. r²SCAN at 500 eV (PAW, Γ point, dipole correction) then relaxed it for up to 12 steps, towards 0.12 eV/Å. Atoms tagged 0 stayed where the potentials put them, and those tagged 2 moved as one body. The undoped stacks' and crystalline oxides' values were calculated beforehand in the DFT code, with the same PAW files. A threshold shift is the vacuum step of a blank, which is the same stack with a layer of HfO₂, less this stack's.", "check_against_measurements": "This method missed its check: for six elements, differences between mean shifts were 0.32 V off, where 0.25 was allowed and predicting no change gives 0.44. That supports a large change's direction, and not its size. The other quantities are unchecked. No measured shift was compared for Lu.", "limits": "There is no silicon channel, gate metal or fixed charge, and the layer was put at the interface by hand. The potentials have no explicit long-range electrostatics. PET-MAD's energies favour large dipoles more than r²SCAN's do, so it probably exaggerates differences between layers. The slab's free faces can set its gap. The melt's height is fixed by an assumed volume for each oxide, which the added thickness mostly repeats.", "note": "This is one small glass. Its step scatters from glass to glass by 0.6 to 1.2 V, depending on the layer, so only the mean of many is a prediction. A state's shares are as the DFT code divides it among the atoms, and another division would give other shares.", "zero_of_the_shifts": "The blank only adds HfO₂ to HfO₂, which should shift nothing, yet its vacuum step lies 0.26 ± 0.05 V from that of the stack with no layer, for an unknown cause. So the zero of these shifts is unsure by about that much, and those from the blank were mostly more negative than the measured ones.", "threshold_shift_of_all_cells_V": {"mean": -0.518, "standard_error": 0.065, "cells": 128, "mean_from_the_stack_with_no_layer": -0.254}, "r2SCAN": {"vacuum_step_hafnia_less_silica_eV": -1.486, "slab_gap_eV": 4.048, "highest_filled_state_shares": {"O": 0.95, "Si": 0.03, "Hf": 0.0, "Lu": 0.0, "La": 0.02}, "lowest_empty_state_shares": {"O": 0.4, "Si": 0.0, "Hf": 0.56, "Lu": 0.0, "La": 0.04}, "threshold_shift_V": 0.071, "largest_force_left_eV_per_angstrom": 0.103, "dopants": {"La": {"effective_coordination_number": 5.58, "oxygen_bond_angstrom": 2.423, "share_of_its_oxygens_on_Si": 0.42, "share_of_its_oxygens_on_Hf": 0.61}, "Lu": {"effective_coordination_number": 5.18, "oxygen_bond_angstrom": 2.232, "share_of_its_oxygens_on_Si": 0.36, "share_of_its_oxygens_on_Hf": 0.64}}, "Si_O_Si_bridges": 42, "oxygens_on_one_Si": 12, "O_O_bonds": 0}, "structure_from_the_learned_potentials": {"cell_angstrom": [10.5, 10.5, 29.0], "elements": "O O O O O Si Si O Si Si Si O Si Si O O O Si O Si Si O O Si Si Si O O O O O Si O O O O O O O O Si O O O Si O O O O O O O O Si O O O Si Si O Si Si Si O Si O Si O O O O O Hf O O O Hf O Hf O O O O O O O Hf O O O Hf Hf O O O O Hf O O O O O O Hf Hf O Hf O Hf O O Hf O O Hf Hf O O Hf O Hf O Hf O Hf O Hf O O Hf O Hf O O Hf O O O O O O O Hf Hf Lu O La O O Lu La La O O La O O La O La O O O O", "tags": "10101100000011110010110100110001001100111010000101011100101101001011011021122222121211221221222121211111111222211122211221121112221212122121121111111111111111111111", "positions_angstrom": [[9.668, 7.439, 10.31], [6.463, 9.793, 5.162], [8.123, 6.206, 12.052], [7.145, 3.904, 5.542], [6.541, 4.1, 11.9], [9.318, 0.805, 8.893], [5.062, 9.721, 6.0], [4.737, 3.018, 6.086], [2.286, 0.317, 6.079], [1.471, 7.931, 7.348], [6.609, 5.971, 8.435], [3.157, 4.156, 7.816], [1.591, 9.101, 13.095], [9.522, 6.062, 11.167], [1.24, 8.19, 8.94], [8.716, 4.489, 17.832], [5.326, 6.929, 8.06], [5.747, 4.28, 6.277], [0.986, 8.876, 11.554], [3.699, 2.698, 7.275], [0.254, 8.627, 10.122], [5.008, 1.085, 10.869], [3.79, 0.089, 5.443], [6.338, 3.652, 13.458], [8.681, 3.822, 6.11], [6.807, 9.943, 8.429], [10.008, 10.092, 9.782], [1.376, 9.54, 16.886], [4.597, 8.189, 5.89], [6.177, 4.528, 7.828], [0.676, 4.201, 8.454], [3.786, 1.493, 9.84], [8.748, 3.639, 7.73], [8.982, 10.395, 5.222], [0.124, 5.89, 12.327], [6.662, 5.946, 10.017], [1.889, 9.407, 6.791], [8.011, 6.479, 7.714], [9.792, 2.205, 9.638], [7.715, 0.777, 8.79], [2.218, 4.229, 9.15], [4.516, 2.015, 8.494], [7.076, 2.176, 13.76], [9.978, 0.842, 7.439], [9.97, 1.032, 5.823], [5.452, 10.163, 7.539], [8.366, 7.775, 5.4], [2.669, 0.376, 9.903], [2.732, 6.909, 7.096], [0.26, 8.997, 14.142], [0.962, 0.732, 5.215], [4.268, 6.317, 15.718], [2.739, 2.89, 10.084], [9.896, 10.146, 14.955], [9.45, 2.54, 5.463], [2.49, 1.681, 6.953], [7.485, 0.554, 11.746], [7.912, 9.303, 5.741], [6.045, 10.36, 11.297], [6.376, 9.457, 9.915], [9.066, 6.73, 6.454], [6.6, 5.705, 11.607], [4.341, 6.862, 6.751], [4.889, 5.607, 5.846], [8.205, 1.185, 13.057], [9.337, 5.275, 5.772], [9.736, 3.745, 9.004], [5.55, 9.421, 12.492], [0.046, 7.358, 6.784], [2.324, 5.447, 10.154], [9.321, 4.772, 10.18], [7.828, 9.237, 7.374], [9.502, 9.465, 22.298], [9.977, 0.7, 18.156], [0.094, 6.299, 16.322], [0.115, 0.715, 22.019], [6.834, 7.714, 23.389], [5.683, 2.465, 23.828], [4.243, 2.463, 22.309], [2.874, 9.456, 23.771], [9.226, 9.48, 20.079], [0.43, 5.965, 23.834], [9.71, 3.738, 15.134], [5.683, 5.968, 23.828], [1.027, 7.398, 18.703], [9.247, 2.529, 20.251], [6.835, 4.216, 23.394], [2.873, 5.96, 23.782], [3.369, 4.661, 17.774], [0.116, 4.213, 22.022], [9.5, 2.465, 22.301], [2.708, 7.877, 19.7], [2.837, 0.713, 21.824], [5.363, 4.213, 22.013], [2.874, 2.455, 23.787], [3.7, 7.864, 17.944], [9.501, 5.965, 22.297], [3.972, 2.489, 20.214], [0.431, 2.462, 23.838], [7.278, 2.338, 18.652], [0.936, 4.703, 19.194], [4.204, 9.438, 20.063], [7.234, 4.598, 14.427], [2.997, 0.751, 19.743], [0.827, 2.905, 14.426], [2.279, 2.38, 15.822], [7.497, 8.55, 16.42], [5.364, 7.711, 22.003], [4.246, 5.961, 22.308], [2.84, 7.701, 21.823], [8.122, 2.469, 23.766], [5.08, 5.776, 17.693], [3.591, 0.424, 17.772], [3.64, 6.002, 20.077], [1.583, 7.71, 23.408], [1.581, 4.21, 23.414], [8.091, 4.215, 21.81], [5.762, 4.211, 16.729], [2.719, 4.107, 19.573], [8.09, 0.719, 21.809], [6.831, 0.716, 23.392], [9.062, 5.87, 20.099], [10.158, 5.855, 18.258], [8.122, 9.466, 23.759], [1.517, 1.034, 17.088], [2.043, 0.121, 13.138], [8.435, 0.876, 19.476], [2.838, 4.203, 21.83], [0.432, 9.463, 23.836], [4.248, 9.461, 22.3], [8.901, 7.693, 17.987], [1.583, 0.711, 23.41], [1.826, 2.09, 18.803], [0.119, 7.716, 22.014], [7.887, 4.083, 19.631], [5.683, 9.465, 23.822], [8.123, 5.969, 23.761], [6.207, 7.531, 17.632], [8.093, 7.713, 21.807], [1.559, 3.174, 12.62], [6.355, 5.379, 19.308], [5.361, 0.715, 22.007], [10.411, 9.155, 18.33], [4.994, 9.483, 17.803], [3.745, 4.042, 15.616], [8.48, 0.012, 14.204], [2.593, 5.258, 12.406], [9.662, 1.83, 12.831], [4.773, 3.627, 13.822], [5.348, 7.934, 13.928], [9.222, 5.887, 14.391], [7.703, 3.03, 16.293], [0.185, 1.014, 15.371], [1.591, 9.71, 19.62], [1.108, 1.28, 11.357], [1.93, 4.773, 14.668], [7.369, 7.52, 14.809], [2.129, 7.287, 15.98], [5.423, 6.418, 12.43], [7.34, 7.644, 19.71], [6.872, 9.944, 18.51], [2.62, 7.929, 13.599], [5.7, 9.44, 15.934], [9.328, 9.432, 16.3]]}, "structure_after_r2SCAN": {"cell_angstrom": [10.5, 10.5, 29.0], "elements": "O O O O O Si Si O Si Si Si O Si Si O O O Si O Si Si O O Si Si Si O O O O O Si O O O O O O O O Si O O O Si O O O O O O O O Si O O O Si Si O Si Si Si O Si O Si O O O O O Hf O O O Hf O Hf O O O O O O O Hf O O O Hf Hf O O O O Hf O O O O O O Hf Hf O Hf O Hf O O Hf O O Hf Hf O O Hf O Hf O Hf O Hf O Hf O O Hf O Hf O O Hf O O O O O O O Hf Hf Lu O La O O Lu La La O O La O O La O La O O O O", "tags": "10101100000011110010110100110001001100111010000101011100101101001011011021122222121211221221222121211111111222211122211221121112221212122121121111111111111111111111", "positions_angstrom": [[9.599, 7.47, 10.306], [6.463, 9.793, 5.162], [8.014, 6.21, 12.023], [7.145, 3.904, 5.542], [6.38, 4.122, 11.819], [9.29, 0.824, 8.879], [5.062, 9.721, 6.0], [4.737, 3.018, 6.086], [2.286, 0.317, 6.079], [1.471, 7.931, 7.348], [6.609, 5.971, 8.435], [3.157, 4.156, 7.816], [1.449, 9.161, 13.092], [9.433, 6.09, 11.153], [1.207, 8.195, 8.939], [8.35, 4.555, 17.72], [5.326, 6.929, 8.06], [5.747, 4.28, 6.277], [0.938, 8.906, 11.531], [3.699, 2.698, 7.275], [0.203, 8.64, 10.103], [4.949, 1.092, 10.858], [3.79, 0.089, 5.443], [6.124, 3.654, 13.36], [8.681, 3.822, 6.11], [6.807, 9.943, 8.429], [9.965, 10.105, 9.765], [1.051, 9.552, 16.793], [4.597, 8.189, 5.89], [6.177, 4.528, 7.828], [0.676, 4.201, 8.454], [3.752, 1.504, 9.821], [8.748, 3.639, 7.73], [8.982, 10.395, 5.222], [0.009, 5.924, 12.332], [6.633, 5.982, 10.004], [1.889, 9.407, 6.791], [8.011, 6.479, 7.714], [9.763, 2.221, 9.63], [7.692, 0.795, 8.764], [2.21, 4.231, 9.138], [4.516, 2.015, 8.494], [6.882, 2.184, 13.646], [9.978, 0.842, 7.439], [9.97, 1.032, 5.823], [5.452, 10.163, 7.539], [8.366, 7.775, 5.4], [2.626, 0.393, 9.857], [2.732, 6.909, 7.096], [0.081, 9.0, 14.083], [0.962, 0.732, 5.215], [4.035, 6.306, 15.564], [2.719, 2.898, 10.07], [9.672, 10.141, 14.87], [9.45, 2.54, 5.463], [2.49, 1.681, 6.953], [7.414, 0.584, 11.641], [7.912, 9.303, 5.741], [5.977, 10.36, 11.254], [6.345, 9.45, 9.896], [9.066, 6.73, 6.454], [6.485, 5.733, 11.576], [4.341, 6.862, 6.751], [4.889, 5.607, 5.846], [8.067, 1.233, 12.964], [9.337, 5.275, 5.772], [9.727, 3.763, 9.001], [5.454, 9.439, 12.443], [0.046, 7.358, 6.784], [2.312, 5.46, 10.126], [9.28, 4.8, 10.156], [7.828, 9.237, 7.374], [9.065, 9.515, 22.189], [9.608, 0.732, 18.048], [-0.201, 6.318, 16.26], [-0.323, 0.765, 21.909], [6.396, 7.765, 23.28], [5.245, 2.515, 23.719], [3.805, 2.513, 22.199], [2.437, 9.507, 23.661], [8.842, 9.517, 19.973], [-0.008, 6.016, 23.725], [9.486, 3.763, 15.07], [5.245, 6.018, 23.719], [0.664, 7.428, 18.644], [8.85, 2.569, 20.145], [6.397, 4.266, 23.285], [2.435, 6.01, 23.673], [3.065, 4.723, 17.652], [-0.322, 4.264, 21.912], [9.062, 2.516, 22.192], [2.359, 7.913, 19.584], [2.4, 0.764, 21.714], [4.925, 4.263, 21.903], [2.436, 2.506, 23.678], [3.352, 7.877, 17.825], [9.063, 6.016, 22.188], [3.589, 2.534, 20.111], [-0.007, 2.513, 23.729], [6.937, 2.376, 18.513], [0.583, 4.698, 19.055], [3.833, 9.478, 19.949], [6.988, 4.604, 14.352], [2.639, 0.789, 19.625], [0.57, 2.915, 14.301], [2.035, 2.362, 15.683], [7.19, 8.596, 16.335], [4.926, 7.762, 21.894], [3.808, 6.011, 22.198], [2.402, 7.751, 21.713], [7.684, 2.519, 23.657], [4.809, 5.774, 17.516], [3.256, 0.44, 17.652], [3.233, 6.042, 20.005], [1.145, 7.761, 23.298], [1.143, 4.26, 23.305], [7.653, 4.265, 21.7], [5.462, 4.168, 16.611], [2.376, 4.158, 19.446], [7.652, 0.769, 21.7], [6.394, 0.766, 23.282], [8.688, 5.902, 20.0], [9.811, 5.891, 18.171], [7.684, 9.516, 23.65], [1.242, 1.047, 16.951], [1.851, 0.194, 13.173], [8.082, 0.906, 19.347], [2.4, 4.253, 21.721], [-0.006, 9.513, 23.726], [3.81, 9.512, 22.191], [8.558, 7.722, 17.868], [1.145, 0.761, 23.3], [1.491, 2.115, 18.659], [-0.319, 7.766, 21.904], [7.514, 4.112, 19.508], [5.245, 9.515, 23.712], [7.685, 6.019, 23.652], [5.863, 7.557, 17.508], [7.655, 7.763, 21.697], [1.414, 3.194, 12.534], [5.992, 5.414, 19.194], [4.923, 0.765, 21.897], [10.081, 9.196, 18.23], [4.648, 9.494, 17.665], [3.495, 3.983, 15.517], [8.3, 0.019, 14.064], [2.502, 5.233, 12.37], [9.521, 1.909, 12.789], [4.545, 3.627, 13.688], [5.049, 7.962, 13.866], [8.983, 5.924, 14.334], [7.478, 3.04, 16.172], [-0.091, 1.032, 15.283], [1.233, 9.756, 19.513], [1.055, 1.285, 11.293], [1.691, 4.79, 14.597], [7.103, 7.526, 14.767], [1.864, 7.229, 15.899], [5.285, 6.449, 12.358], [6.989, 7.669, 19.581], [6.533, 9.973, 18.336], [2.524, 8.034, 13.606], [5.352, 9.429, 15.802], [9.029, 9.45, 16.191]]}, "run_times": ["melt and quench of 2 cells with the learned potential PET-MAD, 64 runs (164 atoms): 2,238 to 6,788 s each on 4 vCPUs (AMD EPYC, Intel Xeon).", "r²SCAN relaxation, 128 runs (164 atoms): 142 to 1,430 s each on 16 vCPUs (AMD EPYC, Intel Xeon).", "HSE06 single point, 4 runs (164 atoms): 454 to 847 s each on 16 vCPUs (AMD EPYC, Intel Xeon)."]}